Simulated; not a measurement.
{"formula": "Mg2Ti3O8", "space_group": "C2/m", "property": "relaxed structure and formation energy", "method": {"name": "r²SCAN", "program": "dft", "known_error": "On oxides and halides in our tests, it missed measured formation enthalpies by 0.07 eV per atom and volumes by 1% on average. Its competing phases and elements may have used one too. Put on one zero, their energies agreed within 0.13 meV per atom in nine of ten, but about one magnetic run in fifty ended in another state."}, "notes": ["DFT took every step of the relaxation. No distortion of lower symmetry was looked for, except any that an order of spins or orbitals brings, so the crystal may be unstable against one.", "The hull is built from a list of measured and predicted phases of these elements, in the same method. Most of those were relaxed by a learned potential and then loosely by DFT, which in a few left the potential's cell as it was.", "In our tests the cohesive energies of 22 transition metals missed by 0.4 eV per atom on average, and a compound carries its elements' errors in proportion.", "A label such as Ti1 counts that element's sites, in the structure's order.", "The formation energy is relative to hcp Mg, ω-Ti (lower in r²SCAN than its usual form) and O₂ molecules.", "The relaxed crystal is itself among the listed phases, one from the Materials Project.", "The gap in r²SCAN is typically 20 to 30% too narrow, by our tests."], "caution": "Some of these results are doubtful; see the notes after them.", "values": {"formation_energy_eV_per_atom": -3.2, "energy_above_hull_meV_per_atom": 62, "cohesive_energy_eV_per_atom": 6.29, "band_gap_eV": 2.94, "gap_is_direct": false, "least_direct_gap_eV": 3.06, "density_g_per_cm3": 3.77, "volume_Å3_per_atom": 10.84, "magnetic_order": "none", "dimensions_of_bonding": 3, "is_polar": false, "nearest_neighbours_Å": {"Ti–O": 1.89, "Mg–O": 2.1}, "neighbours": {"Mg": "6 O (3 at 2.10, 1 at 2.22 and 2 at 2.23 Å) [MgO₆ trigonal prism]", "Ti1": "6 O at 1.96 Å [TiO₆ octahedron, angles 85 to 95°]", "Ti2": "6 O (2 at 1.89, 2 at 1.94 and 2 at 2.06 Å) [TiO₆ octahedron, angles 80 to 97°]", "O1": "3 Ti (1 at 1.96 and 2 at 2.06 Å) and 1 Mg at 2.22 Å", "O2": "2 Ti at 1.89 Å (94° apart) and 1 Mg at 2.10 Å", "O3": "2 Ti at 1.94 and 1.96 Å and 2 Mg at 2.10 and 2.23 Å"}, "shortest_distances_of_other_pairs_Å": {"Ti–Ti": 2.76, "Mg–Ti": 3.18, "Mg–Mg": 3.45}, "lowest_mixture_of_other_formulas": [{"formula": "MgTi2O5", "space_group": "Cmcm", "share_of_atoms": 0.615, "formation_energy_eV_per_atom": -3.275, "structure_is_from": "the Materials Project"}, {"formula": "MgTiO3", "space_group": "R-3", "share_of_atoms": 0.385, "formation_energy_eV_per_atom": -3.241, "structure_is_from": "the Materials Project"}], "energy_above_that_mixture_meV_per_atom": 62}, "structure": {"cell": {"a": 10.329, "b": 5.924, "c": 4.931, "beta": 110.89}, "sites": [["Mg", "4i", 0.2763, 0, 0.8487], ["Ti", "2a", 0, 0, 0], ["Ti", "4h", 0, 0.267, 0.5], ["O", "4i", 0.1077, 0, 0.4168], ["O", "4i", 0.3946, 0, 0.5806], ["O", "8j", 0.1152, 0.2255, 0.9042]], "relaxed_in": "r²SCAN", "before_relaxation": {"source": "a calculated one from the Alexandria database", "space_group": "C2/m", "cell": {"a": 10.433, "b": 5.977, "c": 4.974, "beta": 110.88}, "sites": [["Mg", "4i", 0.2761, 0, 0.8487], ["Ti", "2a", 0, 0, 0], ["Ti", "4h", 0, 0.2671, 0.5], ["O", "4i", 0.1079, 0, 0.4166], ["O", "4i", 0.3948, 0, 0.5808], ["O", "8j", 0.1154, 0.2256, 0.9044]]}}, "notes_on_the_results": {"notes": ["Through its 6 O, Mg shares edges with 2 Mg and 3 Ti, and corners with 7 Ti. Through its 6 O, Ti1 shares edges with 2 Mg and 4 Ti, and corners with 6 Mg. Through its 6 O, Ti2 shares edges with 2 Mg and 4 Ti, and corners with 4 Mg.", "Started from a learned potential's guess instead, DFT relaxes the crystal into another form, which isn't clearly lower.", "Another structure of this formula, one from the Materials Project in space group P6_3mc, lies 14 meV per atom below the crystal. That structure has a formation energy of −3.214 eV per atom and 10.9 Å³ per atom, and is listed with 26 atoms in its primitive cell. On its own mesh of k-points, that structure's gap is 3.2 eV in r²SCAN.", "No moments survive from a start with parallel spins.", "The band gap is indirect, from a point near k = (0, 0.49, 0) to the zone-boundary point k = (0, 0, 0.5). The least direct gap lies at a point near k = (0.23, 0, −0.46). Here k is in the reciprocal axes of the conventional cell."]}, "run_times": {"relaxation_and_ground_state": ["The learned potential PET-MAD, first guess at the structure, which DFT may not use (13 atoms): 13 s on 4 vCPUs (AMD EPYC).", "r²SCAN single point, 4 runs (13 atoms): from 9 s (72 k-points, spin-polarised) to 11 s (320 k-points) on 4 vCPUs (AMD EPYC), summing to 40 s.", "r²SCAN relaxation, 3 runs (13 atoms): from 6 s (72 k-points, 2 steps) to 10 s (48 k-points, 6 steps) on 4 vCPUs (AMD EPYC), summing to 24 s.", "r²SCAN single point with band energies (13 atoms, 72 k-points, bands at 143 k-points): 7 s on 16 vCPUs (AMD EPYC).", "r²SCAN single point with band energies, 2 runs (13 atoms, 72 k-points): 7 s (bands at 42 k-points) and 7 s (bands at 27 k-points) on 4 vCPUs (AMD EPYC).", "Together these used 7.9 vCPU-minutes."]}}